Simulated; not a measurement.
{"material": "Co₂Si on CdTe(001)", "family": "semiconductors under one contact", "design": {"semiconductor": "CdTe", "face": "(001)", "contact": "Co2Si"}, "method": "Our DFT code. The contact is strained by up to 7% to fit the semiconductor's face, in up to eight orientations. For each, the learned potential PET-MAD searches where the two crystals end and how their outer atoms lie. Cells are ranked by its interface energy plus its energy for straining 1 nm of the contact. The lowest four, of those within 0.4 J/m² of the lowest, are relaxed in r²SCAN with PAW at 480 eV. Each alternates semiconductor and contact, with no vacuum and two interfaces, which are searched separately. Unless the face is polar, its barrier is the mean of the two. The electrostatic potential in the semiconductor's middle places the bulk's HSE06 band edges against r²SCAN's Fermi level, and the result is the mean over the cells. A cell's k-mesh is shifted to leave out the zone's centre and its other high-symmetry points, so that r²SCAN's narrow gap holds the Fermi level back less. VASP supplied the edges' small steps from the k-mesh to the true extrema, and the valence edge's rise by spin–orbit coupling.", "check_against_measurements": {"summary": "The calculated electron barriers were compared with 84 published values, for cleanly laid metals and a few silicides on 16 semiconductors, and their difference between two semiconductors under one contact was 0.42 eV off (root mean square), or 0.38 eV without two partly finished cases. Diamond, SiC, GaN and ZnO were then set aside, as their barriers had been 0.6 to 1.2 eV off in separate checks of changing the contact, and on the other eleven it was 0.30 eV off, against 0.58 eV for predicting none, with barriers that were 0.16 eV too low on average, and nearly 0.4 eV on ZnS, ZnTe and CdTe. The difference between two contacts on one III–V crystal was worse than predicting none, and so was that between two nitrides or other such compounds on Si or Ge. On Ge, counting a later comparison, six of the seven contacts that were calculated under 0.35 eV measure 0.49 to 0.60. The ordered alloys, InAs, GaSb, AlSb, AlP, BP, BAs, BeTe, CdSe, the polar faces of CdS, compound contacts on any of these but Si and Ge, hole barriers, interface energies and the effect of changing the face are unchecked.", "properties": {"electron barrier": {"bar": "missed, with an error in a change of 0.42 eV, against a bar of 0.40 and 1.50 for predicting no change, once two partly finished cases are counted", "least_change_taken_as_resolved": "0.45 eV"}}, "failed": {"a barrier's change between two contacts on one III–V crystal": "an error in a change of 0.22 eV, against a bar of 0.40 and 0.17 for predicting no change", "a barrier's change between two nitrides or other such compounds on Si or Ge": "an error in a change of 0.36 eV, against a bar of 0.40 and 0.26 for predicting no change"}}, "no_result": "1 of its 1 cells gave no result, as their electrons didn't reach self-consistency, their distances or energies were impossible, or their runs were lost.", "run_times": ["structure search with the learned potential PET-MAD, 2 runs (196 to 213 atoms): 1,577 to 2,093 s each on 16 vCPUs (AMD EPYC).", "r²SCAN relaxation in our DFT code (213 atoms): 835 s on 60 vCPUs (AMD EPYC).", "a step, with no result as it stopped with an error, 2 runs: 12 to 13 s each on 60 vCPUs (Intel Xeon)."]}